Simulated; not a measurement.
{"formula": "Tl2SrGeI6", "space_group": "R3", "property": "Bader charges", "method": {"name": "r²SCAN+rVV10, with Bader's analysis of the density", "program": "our DFT code", "known_error": "In our tests on over 100 crystals, our DFT code's and VASP's mean charges of an element differed by 0.01 e in the median, and by about 0.3 e at most, in perchlorates, where our DFT code's match a calculation with all the electrons."}, "notes": ["A Bader charge is not an oxidation state: in a salt it's usually smaller, and in an alloy it also counts how the atoms share the space.", "Our own script averages the atoms' charges, and gives any maximum of the density on a bond between two like atoms of a non-metal or metalloid to those atoms.", "The values leave out spin–orbit coupling.", "The remaining notes are on the crystal's structure and ground state.", "Without spin–orbit coupling, the gap in r²SCAN+rVV10 of a halide of Tl or Pb is typically about 10% too narrow.", "With spin–orbit coupling a gap in r²SCAN+rVV10 is usually too narrow, so it needn't be nearer the real one than the gap without."], "values": {"mean_charges_e": {"Tl": 0.62, "Sr": 1.53, "Ge": 0.82, "I": -0.6}, "mean_basin_volumes_Å3": {"Tl": 35.5, "Sr": 20.4, "Ge": 19.3, "I": 51.8}}, "structure": {"cell": {"a": 8.421, "c": 20.831}, "sites": [["Tl", "3a", 0, 0, 0], ["Tl", "3a", 0, 0, 0.4965], ["Sr", "3a", 0, 0, 0.2084], ["Ge", "3a", 0, 0, 0.7059], ["I", "9b", 0.0092, 0.4012, 0.4498], ["I", "9b", 0.0723, 0.7122, 0.2867]], "relaxed_in": "r²SCAN+rVV10", "starting_structure": "a calculated one from the Alexandria database"}, "ground_state": {"method": "r²SCAN+rVV10", "program": "our DFT code", "energy_above_hull_meV_per_atom": 71, "magnetic_order": "none"}, "run_times": {"this_property": ["Our DFT code, r²SCAN+rVV10 single point with Bader charges (10 atoms, 98 k-points): 72 s on 4 vCPUs (Intel Xeon)."]}}